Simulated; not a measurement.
{"formula": "Na4HgBi2", "space_group": "R-3m", "property": "spin–orbit splittings at the band edges", "method": {"name": "r²SCAN with spin–orbit coupling", "program": "dft", "known_error": "In our tests on 11 semiconductors with no atom heavier than tellurium, r²SCAN's split-off energies were typically 5% under the measured ones (in Carrier and Wei, arXiv:cond-mat/0403409), while its gaps are usually too narrow, and its spin splittings have had only one test against measurement (Sakano et al., arXiv:1205.3005)."}, "notes": ["The bands, and so the gap, were made self-consistent with spin–orbit coupling, with no atom moved.", "The remaining notes are on the crystal's structure and ground state.", "Without spin–orbit coupling, the gap in r²SCAN+rVV10 of a compound of Pb, Bi or Po can be far wider than the real one, as it is in PbTe and Bi₂Te₃.", "With spin–orbit coupling a gap in r²SCAN+rVV10 is usually too narrow, so it needn't be nearer the real one than the gap without."], "structure": {"cell": {"a": 5.45, "c": 28.389}, "sites": [["Na", "6c", 0, 0, 0.2105], ["Na", "6c", 0, 0, 0.3987], ["Hg", "3a", 0, 0, 0], ["Bi", "6c", 0, 0, 0.0965]], "relaxed_in": "r²SCAN+rVV10", "starting_structure": "a calculated one from the Alexandria database"}, "values": {"r²SCAN_gap_without_the_coupling_eV": 0.43, "r²SCAN_gap_with_the_coupling_eV": 0.0}, "ground_state": {"method": "r²SCAN+rVV10", "program": "dft", "energy_above_hull_meV_per_atom": 51, "magnetic_order": "none"}, "notes_on_the_results": {"notes": ["With the coupling any gap is under 0.05 eV in this functional, so there are no band edges to tell of."]}, "run_times": {"this_property": ["r²SCAN single point, 2 runs (7 atoms): 10 s (49 k-points) and 17 s (196 k-points) on 4 vCPUs (Intel Xeon).", "r²SCAN single point with band energies, 2 runs (7 atoms, 108 k-points): 14 s (bands at 13 k-points) and 26 s (bands at 68 k-points) on 4 vCPUs (Intel Xeon).", "r²SCAN+SOC single point with band energies (7 atoms, 64 k-points, with a search for the band edges over many further k-points): 10 s on 16 vCPUs (Intel Xeon).", "Together these used 7.1 vCPU-minutes."]}}